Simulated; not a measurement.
{"step": "SiOCH(CH2N(CH3)2)(CH3)* → dmap* + Si*", "abbreviations": {"dmap": "1-dimethylamino-2-propoxide, C5H12NO"}, "face": "δ-Ni₂Si(100)", "about": "Part of a network of reactions for the thermal atomic layer deposition of Ni2Si on itself. The slab was cut from the crystal at rev-vdW-DF2's lattice (a = 5.016, b = 3.715, c = 7.040 Å), and is 6.9 Å thick, with its lowest 44% of atoms held and Ni outermost. In rev-vdW-DF2 it had the lowest surface energy, by only 1 to 3%, of 57 endings of 9 low-index faces that aren't polar, each in its smallest cell, at chemical potentials midway between those of the film's equilibria with its two neighbouring solids. In rev-vdW-DF2's tests of this slab with Cl, CO and an adatom, a finer k-mesh than the energies' moved an energy of adsorption by up to 0.007 eV (0.5%), a wider cell (where the site was the same) by 0.009 eV (0.7%), and more held layers by 0.07 eV (5.0%), where the percentages are of those energies' mean size. The film is taken to be this form of the crystal, though it may grow in another, or be amorphous.", "method": "Plane-wave PAW DFT in our DFT code. rev-vdW-DF2 made the structures and vibrations, from starts that learned potentials proposed, and r²SCAN+rVV10, optB88-vdW and RPBE are single points on those structures. optB88-vdW is close kin to rev-vdW-DF2, so their agreement shows little, and RPBE has no dispersion, so it binds large fragments too weakly. A star marks what is adsorbed. Each fragment is alone in its cell on a clean face, where a film that grows is crowded and rough. Energies are electronic, with no zero-point energy unless they say so. The slab is Ni48Si24, with its lowest 32 atoms held, in a cell of 1.05 nm² by 25 Å, with a dipole correction. Its k-mesh is 2×2 shifted for structures and 3×3 for energies, which are extrapolated from a Gaussian smearing of 0.2 eV. Each energy had a search for lower electronic states. rev-vdW-DF2's also tested for a magnet, and the other methods have spin only where it found one. Wavenumbers are with the slab held still, so by the reduced mass the stretch of a bond to one of its atoms is too low, by up to about half where that atom is much the lighter. Reactants and products are each at their lowest found, and apart, from runs that aren't among those timed here. Atoms count as bonded within 1.22 times the sum of their covalent radii plus 0.1 Å, and hollows of different stacking aren't told apart.", "search": "The learned potential PET-MAD began 18 scans and 40 guesses with the bonds half made, and refined the lowest, which it also tried at 24 other places. Another learned potential climbed from 32 copies of the lowest tops. DFT tried 4 of the lowest paths, and a lower one may exist. Moves between sites and conformers are taken to be faster than the step. One calculator jumped between all these structures, which is the likely cause of any warning on its trajectory's energy.", "known_errors": ["Against 15 barriers of small molecules on Ru, Rh, Ir and NiAl, derived from measurements (three are those of functionals that match molecular beams, one of them RPBE), the mean absolute error was 0.41 eV (46% of the mean size) in rev-vdW-DF2, 0.50 (55%) in r²SCAN+rVV10, 0.35 (39%) in optB88-vdW and 0.16 (18%) in RPBE. On average rev-vdW-DF2 put the 7 from the gas 0.56 eV (77%) too low, the 5 splittings on the surface 0.29 eV (31%) too low and the 3 recombinations 0.28 eV (22%) too high. In rev-vdW-DF2, 29 differences between them of over 0.2 eV (0.87 on average) were 58% off, and 86% had the right sign. So rev-vdW-DF2 missed our pass mark (0.2 eV and 25%, with differences under 50% off and 85% right in sign). RPBE met it. Trends between faces are barely tested. No measured case had a halogen, a precursor or a large ligand, or was on Mo or a silicide.", "A random 162 steps were searched again on PET-MAD alone, about three times as hard and from another seed. In rev-vdW-DF2 its top was over 0.1 eV lower (about 14% of a typical barrier) in 24, and that much higher in 11. Only 10 of the lower ones were converged saddles that lead to the products, and those were at most 0.5 eV lower.", "As a test of the program alone, VASP made r²SCAN+rVV10 single points on the same structures for 1099 steps of smaller fragments without spin. Its barriers differed from our DFT code's by a mean 0.004 eV (0.6% of their mean size), and by at most 0.03."], "outcome": "The top is a saddle that was converged on DFT's forces, with a negative curvature along its mode. DFT relaxations from its two sides gave the structures before and after it. Those could stop at 0.05 eV/Å, so either may be a shelf and no true minimum.", "top_above_the_reactants_eV": {"rev-vdW-DF2": 0.98, "r²SCAN+rVV10": 1.18, "optB88-vdW": 0.97, "RPBE": 1.33, "range": "0.36 eV, 32% of their mean size (0.21 eV without RPBE)"}, "reaction_energy_eV": {"rev-vdW-DF2": 0.22, "r²SCAN+rVV10": 0.38, "optB88-vdW": 0.19, "RPBE": 0.35, "range": "0.19 eV, 67% of their mean size (0.19 eV without RPBE)", "signs": "agree"}, "rates": {"about": "By transition-state theory, at kT/h over the highest in free energy of the top and the two sides, with no tunnelling, diffusion or count of equivalent paths. Where two fragments meet, a constant is per site, and is to be multiplied by both coverages. The adsorbate's atoms vibrate harmonically on a rigid slab, with imaginary modes and those under 50 cm⁻¹ raised to that, which understates the entropy of what is loosely bound.", "°C": [200, 300, 400], "forward": {"rev-vdW-DF2_zero_point_change_to_the_top_eV": -0.03, "rev-vdW-DF2_prefactor_over_the_top_at_300_°C_per_s": "3.2e+12", "log10_rate_constant_per_s": {"rev-vdW-DF2": [2.4, 4.2, 5.5], "r²SCAN+rVV10": [0.2, 2.4, 3.9], "optB88-vdW": [2.4, 4.2, 5.5], "RPBE": [-1.3, 1.1, 2.9], "range": [3.7, 3.1, 2.6], "range_without_RPBE": [2.2, 1.8, 1.6]}}, "backward": {"rev-vdW-DF2_zero_point_change_to_the_top_eV": -0.01, "rev-vdW-DF2_prefactor_over_the_top_at_300_°C_per_s": "6.2e+12", "log10_rate_constant_per_s": {"rev-vdW-DF2": [4.8, 6.2, 7.2], "r²SCAN+rVV10": [4.4, 5.9, 6.9], "optB88-vdW": [4.6, 6.0, 7.1], "RPBE": [2.5, 4.4, 5.6], "range": [2.3, 1.8, 1.6], "range_without_RPBE": [0.4, 0.3, 0.3]}}}, "in_rev-vdW-DF2": {"apart": {"SiOCH(CH2N(CH3)2)(CH3)*": "N to 1 Ni; Si to 4 Ni and 3 Si", "dmap*": "O to 1 Ni and 1 Si; N to 1 Ni", "Si*": "Si to 4 Ni and 1 Si"}, "along_the_path": {"before": {"eV_against_the_top_on_the_structures_mesh": -0.76, "parting_O19–Si20_Å": 1.66, "bonded": "N to 1 Ni; Si to 4 Ni and 3 Si"}, "top": {"eV_against_the_top_on_the_structures_mesh": 0.0, "parting_O19–Si20_Å": 2.08, "bonded": "N to 1 Ni; O to 1 Si; Si to 2 Ni and 1 Si"}, "after": {"eV_against_the_top_on_the_structures_mesh": -0.83, "parting_O19–Si20_Å": 3.52, "bonded": "N to 1 Ni; O to 1 Ni and 1 Si; Si to 4 Ni and 1 Si"}}, "at_the_top": {"bonds_to_the_slab_Å": {"N10–Ni(s)": [2.05], "O19–Si(s)": [1.83], "Si20–Ni(s)": [2.31, 2.33], "Si20–Si(s)": [2.48]}, "own_bonds_Å": {"C1–C5": 1.52, "C5–C7": 1.53, "C7–N10": 1.49, "N10–C11": 1.48, "N10–C15": 1.49, "C5–O19": 1.45, "O19–Si20": 2.08}, "bader_charge_e": -0.18, "bader_charges_e": {"C1": 0.01, "C5": 0.46, "C7": 0.29, "N10": -0.92, "C11": 0.29, "C15": 0.29, "O19": -1.33, "Si20": 0.56}, "work_function_eV": {"clean": 4.95, "with_it": 3.66}, "d_band_centre_of_the_bonded_atoms_when_clean_eV": -1.53, "largest_move_of_a_slab_atom_Å": 0.47, "wavenumbers_cm-1": "15 61 81 88 131 185 194 204 220 235 248 255 297 312 331 351 369 436 477 498 562 809 827 904 914 986 1003 1029 1073 1085 1116 1159 1166 1221 1273 1297 1332 1357 1369 1384 1409 1419 1426 1428 1434 1440 1441 1452 2866 2881 2887 2920 2937 2961 2993 3001 3005 3024 3032 3036", "structure_Å": "C1 0.00 0.00 2.76; H2 0.44 -0.20 3.75; H3 0.58 -0.54 2.00; H4 -1.03 -0.39 2.75; C5 0.02 1.50 2.48; H6 -0.63 2.02 3.21; C7 1.45 2.02 2.60; H8 2.14 1.36 2.05; H9 1.70 1.96 3.68; N10 1.69 3.41 2.13; C11 0.68 4.34 2.69; H12 0.96 5.36 2.42; H13 0.64 4.25 3.79; H14 -0.31 4.12 2.25; C15 3.03 3.82 2.64; H16 3.02 3.84 3.74; H17 3.27 4.81 2.25; H18 3.79 3.11 2.29; O19 -0.58 1.79 1.19; Si20 -2.59 1.38 0.84; Ni(s) 1.75 3.46 0.08; Si(s) 0.13 1.84 -0.49; Si(s) -3.75 0.36 -1.10; Ni(s) -4.04 2.60 -0.46; Ni(s) -1.51 0.06 -0.74"}}, "doubts": ["Some of these results are doubtful; see the notes after them."], "notes_on_the_results": {"doubts": ["Si* moves an atom of the slab by 0.76 Å, so it doesn't simply lie on the face as that was cut.", "On a rigid slab the saddle has no imaginary mode, so its lowest one is left out of the rates."]}, "run_times": ["a search for a fragment's poses with the learned potential PET-MAD (92 atoms): 762 s on 16 vCPUs (AMD EPYC).", "a search for a step's saddles with the learned potential PET-MAD (92 atoms): 2,151 s on 16 vCPUs (Intel Xeon).", "rev-vdW-DF2 search for a saddle and its ends in our DFT code, with the learned potential PET-MAD choosing the steps, 2 runs (92 atoms): 650 to 1,489 s each on 16 vCPUs (Intel Xeon).", "rev-vdW-DF2 relaxation of a slab in our DFT code (72 atoms): 23 s on 16 vCPUs (AMD EPYC).", "rev-vdW-DF2 single point on a slab in our DFT code, with a search for lower electronic states, 3 runs (72 to 92 atoms): 17 to 257 s each on 16 vCPUs (AMD EPYC).", "r²SCAN+rVV10 single point on a slab in our DFT code, with a search for lower electronic states, 2 runs (72 to 92 atoms): 100 to 269 s each on 16 vCPUs (AMD EPYC, Intel Xeon).", "optB88-vdW single point on a slab in our DFT code, with a search for lower electronic states, 2 runs (72 to 92 atoms): 37 to 73 s each on 16 vCPUs (AMD EPYC, Intel Xeon).", "RPBE single point on a slab in our DFT code, with a search for lower electronic states, 2 runs (72 to 92 atoms): 30 to 78 s each on 16 vCPUs (AMD EPYC, Intel Xeon).", "searches for saddles and their ends with a learned potential, and not DFT (92 atoms): 29 s on one shared H100.", "rev-vdW-DF2 force constants of an adsorbate by finite differences in our DFT code, 4 runs (92 atoms): 450 to 1,127 s each on 16 vCPUs (AMD EPYC, Intel Xeon)."]}